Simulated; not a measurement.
{"formula": "YFeIrGe2", "space_group": "I-4m2", "property": "band gap", "method": {"name": "HSE06, without phonons or spin–orbit coupling", "program": "dft", "known_error": "In our tests HSE06 closed several narrow gaps, of up to 0.3 eV, and an optical one of 0.75 eV. A zero can also be false where the real crystal has a lower symmetry."}, "notes": ["The remaining notes are on the crystal's structure and ground state.", "r²SCAN puts the magnetic metals Cr, Fe and Co too low in energy beside many of their compounds, so one that has been made can seem unstable, most of all where that element is among its competing phases.", "r²SCAN can give a metal moments that are too large, or that the real one lacks, and can choose the wrong order."], "caution": "The crystal's structure or ground state is in some doubt; see the notes after the results.", "values": {"band_gap_eV": 0.0}, "structure": {"cell": {"a": 4.043, "c": 10.481}, "sites": [["Y", "2a", 0, 0, 0], ["Fe", "2c", 0, 0.5, 0.25], ["Ir", "2d", 0, 0.5, 0.75], ["Ge", "4e", 0, 0, 0.3805]], "relaxed_in": "r²SCAN", "starting_structure": "a calculated one from the Alexandria database"}, "ground_state": {"method": "r²SCAN", "program": "dft", "energy_above_hull_meV_per_atom": 80, "band_gap_eV": 0.0, "band_gap_with_spin_orbit_eV": 0.0, "magnetic_order": "antiferromagnetic"}, "notes_on_the_results": {"notes": ["The remaining notes are on the crystal's structure and ground state.", "In its magnetic order, a distortion strains the crystal by up to 1.1% and shifts atoms by up to 0.06 Å, which is averaged out in the structure that is given."]}, "run_times": {"this_property": ["HSE06 single point with band energies (10 atoms, 108 k-points, bands at 10 k-points, spin-polarised): 1.9 min on 16 vCPUs (AMD EPYC).", "HSE06 single point (10 atoms, 108 k-points, spin-polarised): 68 s on 16 vCPUs (AMD EPYC).", "Together these used 48 vCPU-minutes."]}}